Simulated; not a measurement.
{"formula": "Li6CdPb", "space_group": "R-3m", "property": "Bader charges", "method": {"name": "r²SCAN, with Bader's analysis of the density", "program": "our DFT code", "known_error": "In our tests on over 100 crystals, our DFT code's and VASP's mean charges of an element differed by 0.01 e in the median, and by about 0.3 e at most, in perchlorates, where our DFT code's match a calculation with all the electrons."}, "notes": ["A Bader charge is not an oxidation state: in a salt it's usually smaller, and in an alloy it also counts how the atoms share the space.", "Our own script averages the atoms' charges, and gives any maximum of the density on a bond between two like atoms of a non-metal or metalloid to those atoms.", "Electrons between the atoms, as in an electride, count as an atom's unless the density has a maximum there.", "The values leave out spin–orbit coupling."], "values": {"mean_charges_e": {"Li": 0.84, "Cd": -2.25, "Pb": -2.82}, "mean_basin_volumes_Å3": {"Li": 4.1, "Cd": 58.6, "Pb": 64.0}}, "structure": {"cell": {"a": 4.716, "c": 22.98}, "sites": [["Li", "6c", 0, 0, 0.1261], ["Li", "6c", 0, 0, 0.2452], ["Li", "6c", 0, 0, 0.375], ["Cd", "3a", 0, 0, 0], ["Pb", "3b", 0, 0, 0.5]], "relaxed_in": "r²SCAN", "starting_structure": "a calculated one from the Alexandria database"}, "ground_state": {"method": "r²SCAN", "program": "our DFT code", "energy_above_hull_meV_per_atom": 19, "magnetic_order": "none"}, "run_times": {"this_property": ["Our DFT code, r²SCAN single point with Bader charges (8 atoms, 784 k-points): 17 s on 4 vCPUs (Intel Xeon)."]}}